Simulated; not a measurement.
{"formula": "Sr2Bi2O7", "space_group": "Imma", "property": "electronic permittivity and Born charges", "method": {"name": "HSE06 perturbation theory, with the ions held, on the structure from r²SCAN", "program": "dft", "known_error": "In our tests of HSE06 on 19 crystals without moments, the electronic permittivity was typically 2% from the measured one, and at worst 35% too low."}, "notes": ["The structure's stability wasn't tested in HSE06.", "The values leave out spin–orbit coupling."], "caution": "Some of these results are doubtful; see the notes after them.", "structure": {"cell": {"a": 7.813, "b": 10.811, "c": 7.893}, "sites": [["Sr", "4a", 0, 0, 0], ["Sr", "4c", 0.25, 0.25, 0.25], ["Bi", "4b", 0, 0, 0.5], ["Bi", "4d", 0.25, 0.25, 0.75], ["O", "4e", 0, 0.25, 0.8527], ["O", "8h", 0, 0.0948, 0.2746], ["O", "16j", 0.2114, 0.1186, 0.5599]], "relaxed_in": "r²SCAN", "starting_structure": "a guess, made by putting other elements into another crystal's structure, and relaxing or resizing it with learned potentials"}, "values": {"electronic_permittivity": null, "refractive_index": null, "principal_refractive_indices": null, "birefringence": null, "reflectance_below_the_gap": null, "electronic_polarisability_Å3_per_formula_unit": null, "electronic_permittivity_tensor": null, "born_charges_e": null}, "ground_state": {"method": "r²SCAN", "program": "dft", "energy_above_hull_meV_per_atom": 0, "magnetic_order": "none"}, "notes_on_the_results": {"notes": ["The numbers that follow are only as calculated, and are too unsure to count as results. The response to a field didn't converge with the k-points of our usual mesh, and no finer one was run.", "Electronic permittivity ε∞, with the ions held: 4.49 along a, 4.47 along b and 4.26 along c, with a mean of 4.40. Well below the gap and above the vibrations, the mean gives a refractive index of 2.099, and the birefringence is 0.054.", "Born charges in e, as means over directions, with their range over an element's sites: Sr +2.61 to +2.64, Bi +5.02 to +5.31, O −2.36 to −2.09.", "Where the gap without exact exchange is narrow or closed, as it is here, HSE06's electronic permittivity can be far off.", "The remaining notes are on the crystal's structure and ground state.", "At its size, the gap in r²SCAN is typically 20 to 40% too narrow, by our tests, and can be under half the real one."]}, "run_times": {"this_property": ["HSE06 single point (22 atoms, 3×3×3 k-mesh): 42 s on 16 vCPUs (AMD EPYC).", "HSE06 DFPT permittivity and Born charges with their ground state (22 atoms, 3×3×3 k-mesh): 16 min on 16 vCPUs (AMD EPYC).", "Together these used 4.5 vCPU-hours."]}}